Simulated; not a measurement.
{"formula": "Mo4GaAlC2", "space_group": "P-6m2", "property": "orbital make-up of the electronic states", "method": {"name": "r²SCAN, with Löwdin's projections of the states", "program": "our DFT code", "known_error": "In our tests on 61 crystals, our DFT code and VASP agreed within 0.05 eV on a centre and 1 point on a share nine times in ten, but another choice of orbitals often changes a share by 10 to 60% of itself, and typically moves a centre by 0.1 eV, or by 0.3 for an early metal's d and 0.7 for a metal's p."}, "notes": ["Our DFT code projects the states on free atoms' orbitals, made orthogonal by Löwdin's method, and our own script averages over energy, so counts and shares are approximate.", "A shell's centre is the mean energy of the middle 80% of its filled states, over all its element's atoms, and its marks are the means around their 10% and 90% points. Its count includes its share of the bonds, so a formally empty shell has one too.", "Energies are from the Fermi level, and states are counted down to −17 eV. A shell may have gaps between its marks, so its centre is a mean and needn't be a level. Weight in a distant band can pull a mark far out, and the centre too.", "Densities of states are of both spins, and are converged to about 5%, except beside narrow peaks and in dips. Those at the Fermi level are averaged over about 0.1 eV, so beside a steep edge they take in its tail.", "The rest of the states lies in shells that aren't named, such as most elements' outer s, or in no orbital, as between the atoms. Most metals' empty p shells aren't projected on, so their neighbours' counts and shares take in part of that weight."], "structure": {"cell": {"a": 3.033, "c": 13.285}, "sites": [["Mo", "2g", 0, 0, 0.3376], ["Mo", "2h", "1/3", "2/3", 0.1595], ["Ga", "1a", 0, 0, 0], ["Al", "1d", "1/3", "2/3", 0.5], ["C", "2i", "2/3", "1/3", 0.2486]], "relaxed_in": "r²SCAN", "starting_structure": "a calculated one, made by putting other elements into a structure from the Materials Project or the Crystallography Open Database and relaxing it with the learned potential PET-OMat"}, "values": {"filled_shells": {"Mo 4d": {"electrons_per_atom": 5.2, "centre_eV": -3.53, "lower_mark_eV": -7.9, "upper_mark_eV": -0.6}, "Ga 4s": {"electrons_per_atom": 1.1, "centre_eV": -6.96, "lower_mark_eV": -9.6, "upper_mark_eV": -3.8}, "Ga 4p": {"electrons_per_atom": 2.1, "centre_eV": -3.77, "lower_mark_eV": -8.1, "upper_mark_eV": -1.6}, "Al 3p": {"electrons_per_atom": 2.1, "centre_eV": -3.72, "lower_mark_eV": -7.4, "upper_mark_eV": -1.7}, "C 2p": {"electrons_per_atom": 3.1, "centre_eV": -5.78, "lower_mark_eV": -7.1, "upper_mark_eV": -3.9}}, "states_at_the_fermi_level_per_eV_per_atom": 0.54, "mean_states_per_eV_per_atom_in_ranges_from_the_fermi_level": {"−1.5 to 0 eV": 0.46, "−0.3 to 0 eV": 0.52, "0 to 0.3 eV": 0.51, "0 to 1.5 eV": 0.73}, "shares_at_the_fermi_level_percent": {"Mo 4d": 79, "C 2p": 6, "Ga 4p": 4, "Al 3p": 4, "Ga 4s": 3, "the rest": 4}, "states_at_the_fermi_level_per_eV_per_atom_of_its_element": {"Mo 4d": 0.85, "Ga 4s": 0.15, "Ga 4p": 0.17, "Al 3p": 0.16, "C 2p": 0.13}}, "ground_state": {"method": "r²SCAN", "program": "our DFT code", "energy_above_hull_meV_per_atom": 58, "magnetic_order": "none"}, "notes_on_the_results": {"notes": ["Within 1.5 eV of the Fermi level the density of states, per eV and atom and averaged over about 0.1 eV, is highest (1.02) at +1.05 eV. Within 1.5 eV of the Fermi level it is lowest (0.32) at the lower end of that range."]}, "run_times": {"this_property": ["Our DFT code, r²SCAN single point with density of states (8 atoms, 507 k-points, 3,125-point k-mesh for the density of states): 36 s on 4 vCPUs (AMD EPYC)."]}}